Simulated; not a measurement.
{"material": "amorphous SiO₂/largely crystalline HfO₂ with an oxide layer of 50% Ge and 50% In", "family": "dipole layers between amorphous silica and largely crystalline hafnia", "design": {"dopant": "In", "codopant": "Ge", "share": 50}, "added_cations_1e14_per_cm2": {"Ge": 3.63, "In": 3.63}, "method": "Learned potentials made this structure. NEP89 quenched the two films, and PET-MAD relaxed them, and then, with every mass set to 25 u, melted the middle of the stack at 5000 K, held it at 3200 K for 4.5 ps, cooled it to 1400 K in 9 ps and then to 100 K, and relaxed it. r²SCAN at 500 eV (PAW, Γ point, dipole correction) then relaxed it for up to 12 steps, towards 0.12 eV/Å. Atoms tagged 0 stayed where the potentials put them, and those tagged 2 moved as one body. The undoped stacks' and crystalline oxides' values were calculated beforehand in the DFT code, with the same PAW files. A threshold shift is the vacuum step of a blank, which is the same stack with a layer of HfO₂, less this stack's.", "check_against_measurements": "This method missed its check: for six elements, differences between mean shifts were 0.32 V off, where 0.25 was allowed and predicting no change gives 0.44. That supports a large change's direction, and not its size. The other quantities are unchecked. No measured shift was compared for Ge. No measured shift was compared for In.", "limits": "There is no silicon channel, gate metal or fixed charge, and the layer was put at the interface by hand. The potentials have no explicit long-range electrostatics. PET-MAD's energies favour large dipoles more than r²SCAN's do, so it probably exaggerates differences between layers. The slab's free faces can set its gap. The melt's height is fixed by an assumed volume for each oxide, which the added thickness mostly repeats.", "note": "This is one small glass. Its step scatters from glass to glass by 0.6 to 1.2 V, depending on the layer, so only the mean of many is a prediction. A state's shares are as the DFT code divides it among the atoms, and another division would give other shares.", "zero_of_the_shifts": "The blank only adds HfO₂ to HfO₂, which should shift nothing, yet its vacuum step lies 0.26 ± 0.05 V from that of the stack with no layer, for an unknown cause. So the zero of these shifts is unsure by about that much, and those from the blank were mostly more negative than the measured ones. This layer's mean shift is negative from the blank and positive from the stack with no layer, so the calculation doesn't show which way it moves a threshold.", "threshold_shift_of_all_cells_V": {"mean": -0.031, "standard_error": 0.067, "cells": 126, "mean_from_the_stack_with_no_layer": 0.234}, "r2SCAN": {"vacuum_step_hafnia_less_silica_eV": -2.285, "slab_gap_eV": 2.615, "highest_filled_state_shares": {"O": 0.95, "Si": 0.02, "Hf": 0.02, "Ge": 0.0, "In": 0.01}, "lowest_empty_state_shares": {"O": 0.55, "Si": 0.0, "Hf": 0.16, "Ge": 0.03, "In": 0.26}, "threshold_shift_V": 1.317, "largest_force_left_eV_per_angstrom": 0.094, "dopants": {"Ge": {"effective_coordination_number": 4.17, "oxygen_bond_angstrom": 1.777, "share_of_its_oxygens_on_Si": 0.19, "share_of_its_oxygens_on_Hf": 0.75}, "In": {"effective_coordination_number": 4.47, "oxygen_bond_angstrom": 2.137, "share_of_its_oxygens_on_Si": 0.19, "share_of_its_oxygens_on_Hf": 0.69}}, "Si_O_Si_bridges": 43, "oxygens_on_one_Si": 10, "O_O_bonds": 0}, "structure_from_the_learned_potentials": {"cell_angstrom": [10.5, 10.5, 29.0], "elements": "O O O Si O O Si O O Si Si Si O O Si Si O Si O Si O Si Si Si O O Si O Si O O O Si Si O O Si O O Si O O Si O O O O O O O O O O Si O Si Si O O Si O O O O O O O O Si O O O O Hf Hf O O O O O O O O Hf Hf O O Hf O O O Hf O O O O Hf Hf O O O O Hf O Hf O O O Hf O Hf Hf O O O O O Hf Hf Hf O O O Hf Hf O O Hf O Hf O O O Hf O Hf O O O O Hf O Hf O O O O O O O Ge Ge O In O In O O In O O In Ge Ge O O", "tags": "0110111100111100010000100000110111010111101111010000110011100111100010102121122122212112121111111122221112222122121112211221221112222211211222111111111111111111111111", "positions_angstrom": [[9.99, 1.163, 5.325], [7.494, 1.232, 10.917], [10.284, 3.699, 15.272], [6.334, 0.602, 7.115], [9.953, 7.983, 9.296], [6.156, 10.35, 18.303], [8.941, 7.605, 13.266], [9.821, 6.546, 14.138], [8.33, 4.993, 7.818], [7.31, 4.896, 9.082], [0.245, 1.283, 8.966], [4.54, 8.48, 9.909], [7.858, 9.061, 10.343], [0.96, 2.179, 10.084], [10.016, 8.405, 7.706], [2.273, 7.023, 6.935], [2.165, 5.665, 6.037], [8.607, 7.613, 10.218], [5.89, 4.426, 8.401], [10.462, 2.546, 6.114], [2.137, 4.033, 8.106], [7.879, 7.685, 5.892], [2.568, 6.901, 13.817], [8.198, 4.75, 6.201], [9.816, 9.944, 7.205], [5.176, 10.099, 6.563], [4.969, 8.501, 6.785], [7.59, 0.715, 6.096], [8.052, 2.724, 11.288], [7.589, 6.394, 9.731], [8.616, 7.689, 7.329], [7.39, 3.01, 12.728], [0.682, 3.345, 11.173], [1.701, 9.586, 12.856], [2.608, 6.528, 8.46], [7.583, 3.741, 10.138], [9.007, 10.452, 5.88], [1.483, 3.15, 12.556], [3.601, 4.924, 10.251], [7.9, 0.092, 9.828], [3.679, 7.395, 14.878], [3.49, 7.952, 6.34], [4.284, 5.809, 11.416], [9.059, 7.177, 11.7], [9.377, 0.631, 9.476], [5.179, 9.732, 10.787], [8.546, 9.016, 5.128], [9.608, 3.076, 11.51], [6.987, 0.029, 8.48], [0.841, 7.789, 6.984], [8.214, 6.169, 5.358], [1.482, 3.083, 5.754], [4.849, 7.166, 10.768], [4.191, 0.202, 11.668], [6.249, 7.796, 6.047], [5.566, 3.624, 7.002], [2.296, 5.107, 9.313], [3.056, 1.826, 15.264], [1.308, 0.056, 8.768], [2.477, 4.132, 6.522], [10.492, 2.224, 7.697], [7.402, 7.521, 13.844], [3.161, 0.774, 10.555], [2.944, 8.784, 9.828], [3.196, 6.118, 12.559], [5.664, 2.043, 7.315], [4.088, 3.887, 6.374], [4.992, 8.235, 8.374], [2.093, 10.124, 10.106], [6.736, 4.058, 5.954], [1.053, 4.756, 10.355], [9.41, 3.754, 5.771], [3.609, 0.409, 21.858], [9.116, 1.174, 19.689], [2.196, 5.666, 22.343], [10.373, 2.591, 19.773], [10.181, 9.816, 19.305], [8.817, 2.167, 23.823], [8.819, 9.163, 23.824], [1.988, 5.717, 20.198], [1.081, 0.416, 22.058], [6.332, 3.917, 22.058], [0.759, 9.167, 23.87], [7.033, 7.373, 15.741], [10.113, 0.415, 23.45], [8.596, 1.382, 17.764], [3.333, 9.813, 12.739], [2.197, 9.166, 22.343], [5.141, 3.3, 14.365], [8.818, 5.667, 23.825], [10.322, 1.313, 15.868], [5.917, 4.106, 16.24], [6.787, 4.234, 18.078], [9.911, 6.451, 19.238], [7.374, 5.436, 20.267], [3.041, 0.369, 18.176], [3.555, 7.021, 19.756], [3.45, 2.268, 17.384], [8.86, 7.41, 21.866], [3.567, 9.163, 23.816], [8.861, 0.411, 21.867], [0.758, 2.167, 23.871], [6.875, 0.718, 16.538], [1.556, 8.041, 13.308], [3.279, 6.169, 16.446], [6.333, 0.418, 22.058], [3.607, 3.913, 21.86], [1.079, 3.916, 22.055], [4.86, 7.416, 23.445], [4.728, 5.488, 19.63], [7.449, 9.167, 22.351], [2.195, 2.167, 22.342], [7.034, 7.468, 18.143], [6.006, 2.166, 23.871], [6.917, 5.062, 14.693], [2.036, 3.13, 18.394], [5.444, 6.205, 16.406], [4.86, 0.415, 23.443], [10.113, 3.915, 23.449], [0.785, 4.415, 19.0], [1.85, 8.622, 20.112], [1.082, 7.415, 22.057], [6.334, 7.417, 22.06], [10.258, 8.087, 20.24], [4.86, 3.915, 23.444], [6.007, 5.665, 23.872], [7.807, 9.153, 20.252], [10.449, 5.631, 15.759], [3.896, 4.218, 16.693], [7.447, 2.167, 22.35], [3.565, 2.164, 23.813], [3.567, 5.667, 23.815], [0.76, 5.665, 23.87], [10.112, 7.415, 23.449], [9.547, 4.154, 17.679], [5.888, 3.87, 19.866], [3.609, 7.411, 21.858], [7.386, 2.217, 20.265], [7.705, 9.365, 16.084], [8.858, 3.914, 21.867], [7.448, 5.666, 22.352], [6.007, 9.168, 23.871], [8.152, 5.733, 18.46], [3.155, 7.585, 17.889], [1.096, 9.842, 11.364], [0.545, 8.554, 16.573], [1.347, 5.539, 17.327], [1.112, 0.096, 13.96], [9.427, 9.119, 13.495], [7.653, 2.595, 15.817], [6.316, 4.199, 13.32], [4.577, 1.595, 14.299], [5.553, 5.009, 12.012], [4.498, 0.352, 19.737], [4.933, 8.741, 19.884], [1.694, 9.322, 18.017], [4.541, 2.385, 19.427], [5.405, 2.145, 16.926], [1.069, 2.173, 14.295], [4.747, 1.432, 12.552], [8.576, 6.341, 16.487], [9.968, 9.755, 15.328], [9.288, 2.665, 16.516], [6.548, 8.814, 19.102], [5.628, 0.412, 14.982], [1.838, 5.825, 14.845]]}, "structure_after_r2SCAN": {"cell_angstrom": [10.5, 10.5, 29.0], "elements": "O O O Si O O Si O O Si Si Si O O Si Si O Si O Si O Si Si Si O O Si O Si O O O Si Si O O Si O O Si O O Si O O O O O O O O O O Si O Si Si O O Si O O O O O O O O Si O O O O Hf Hf O O O O O O O O Hf Hf O O Hf O O O Hf O O O O Hf Hf O O O O Hf O Hf O O O Hf O Hf Hf O O O O O Hf Hf Hf O O O Hf Hf O O Hf O Hf O O O Hf O Hf O O O O Hf O Hf O O O O O O O Ge Ge O In O In O O In O O In Ge Ge O O", "tags": "0110111100111100010000100000110111010111101111010000110011100111100010102121122122212112121111111122221112222122121112211221221112222211211222111111111111111111111111", "positions_angstrom": [[9.99, 1.163, 5.325], [7.515, 1.225, 10.921], [10.371, 3.845, 15.24], [6.334, 0.602, 7.115], [9.964, 7.982, 9.292], [6.268, 10.502, 18.301], [9.008, 7.724, 13.219], [9.903, 6.708, 14.122], [8.33, 4.993, 7.818], [7.31, 4.896, 9.082], [0.256, 1.286, 8.958], [4.557, 8.507, 9.9], [7.87, 9.058, 10.328], [0.98, 2.187, 10.072], [10.016, 8.405, 7.706], [2.273, 7.023, 6.935], [2.165, 5.665, 6.037], [8.617, 7.612, 10.204], [5.89, 4.426, 8.401], [10.462, 2.546, 6.114], [2.137, 4.033, 8.106], [7.879, 7.685, 5.892], [2.652, 6.989, 13.781], [8.198, 4.75, 6.201], [9.816, 9.944, 7.205], [5.176, 10.099, 6.563], [4.969, 8.501, 6.785], [7.59, 0.715, 6.096], [8.082, 2.719, 11.269], [7.593, 6.389, 9.744], [8.616, 7.689, 7.329], [7.419, 3.047, 12.702], [0.696, 3.363, 11.143], [1.769, 9.672, 12.828], [2.608, 6.528, 8.46], [7.628, 3.723, 10.105], [9.007, 10.452, 5.88], [1.527, 3.199, 12.513], [3.592, 4.936, 10.248], [7.913, 0.09, 9.818], [3.751, 7.522, 14.837], [3.49, 7.952, 6.34], [4.308, 5.824, 11.383], [9.093, 7.201, 11.687], [9.396, 0.624, 9.475], [5.224, 9.759, 10.757], [8.546, 9.016, 5.128], [9.635, 3.066, 11.516], [6.987, 0.029, 8.48], [0.841, 7.789, 6.984], [8.214, 6.169, 5.358], [1.482, 3.083, 5.754], [4.856, 7.195, 10.761], [4.257, 0.267, 11.611], [6.249, 7.796, 6.047], [5.566, 3.624, 7.002], [2.291, 5.115, 9.301], [3.131, 1.901, 15.201], [1.338, 0.081, 8.743], [2.477, 4.132, 6.522], [10.492, 2.224, 7.697], [7.482, 7.661, 13.822], [3.234, 0.825, 10.486], [2.965, 8.821, 9.838], [3.278, 6.124, 12.58], [5.664, 2.043, 7.315], [4.088, 3.887, 6.374], [4.992, 8.235, 8.374], [2.14, 10.185, 10.078], [6.736, 4.058, 5.954], [1.036, 4.778, 10.33], [9.41, 3.754, 5.771], [3.568, 0.504, 21.805], [9.162, 1.365, 19.628], [2.156, 5.76, 22.29], [10.434, 2.755, 19.765], [10.182, 10.035, 19.241], [8.777, 2.262, 23.77], [8.779, 9.258, 23.771], [2.023, 5.811, 20.145], [1.041, 0.511, 22.005], [6.292, 4.012, 22.005], [0.719, 9.262, 23.817], [7.073, 7.521, 15.697], [10.073, 0.51, 23.397], [8.658, 1.601, 17.723], [3.394, 9.924, 12.713], [2.157, 9.26, 22.29], [5.186, 3.378, 14.306], [8.778, 5.762, 23.772], [10.317, 1.43, 15.774], [5.963, 4.231, 16.166], [6.825, 4.371, 18.011], [9.899, 6.685, 19.184], [7.396, 5.554, 20.209], [3.104, 0.475, 18.12], [3.576, 7.135, 19.721], [3.496, 2.371, 17.283], [8.82, 7.505, 21.812], [3.527, 9.258, 23.763], [8.821, 0.506, 21.814], [0.718, 2.262, 23.818], [6.948, 0.874, 16.495], [1.646, 8.112, 13.23], [3.355, 6.301, 16.411], [6.293, 0.513, 22.004], [3.567, 4.008, 21.807], [1.039, 4.011, 22.002], [4.82, 7.51, 23.392], [4.747, 5.616, 19.572], [7.408, 9.262, 22.298], [2.155, 2.262, 22.29], [7.05, 7.595, 18.068], [5.966, 2.261, 23.818], [6.937, 5.173, 14.599], [2.004, 3.226, 18.2], [5.503, 6.313, 16.353], [4.82, 0.51, 23.39], [10.073, 4.01, 23.396], [0.854, 4.542, 18.911], [1.8, 8.76, 20.081], [1.042, 7.51, 22.004], [6.294, 7.512, 22.007], [10.143, 8.3, 20.199], [4.82, 4.01, 23.391], [5.967, 5.76, 23.819], [7.882, 9.156, 20.204], [10.515, 5.784, 15.727], [3.945, 4.331, 16.641], [7.407, 2.262, 22.297], [3.525, 2.259, 23.76], [3.527, 5.762, 23.762], [0.72, 5.76, 23.816], [10.072, 7.51, 23.396], [9.599, 4.322, 17.631], [5.931, 3.991, 19.782], [3.569, 7.506, 21.805], [7.379, 2.329, 20.215], [7.779, 9.514, 16.059], [8.818, 4.009, 21.814], [7.408, 5.761, 22.299], [5.967, 9.263, 23.818], [8.187, 5.869, 18.397], [3.216, 7.722, 17.859], [1.154, 9.954, 11.35], [0.582, 8.672, 16.538], [1.402, 5.719, 17.298], [1.189, 0.16, 13.96], [9.494, 9.246, 13.4], [7.705, 2.749, 15.749], [6.362, 4.264, 13.251], [4.647, 1.67, 14.223], [5.606, 5.02, 11.913], [4.55, 0.491, 19.677], [4.993, 8.87, 19.856], [1.714, 9.441, 17.998], [4.556, 2.528, 19.363], [5.469, 2.262, 16.897], [1.119, 2.249, 14.251], [4.826, 1.505, 12.482], [8.602, 6.464, 16.426], [10.013, 9.848, 15.26], [9.347, 2.826, 16.435], [6.592, 8.931, 19.047], [5.716, 0.531, 14.946], [1.908, 5.948, 14.829]]}, "run_times": ["melt and quench of 2 cells with the learned potential PET-MAD, 64 runs (166 atoms): 2,093 to 8,731 s each on 4 vCPUs (AMD EPYC, Intel Xeon).", "r²SCAN relaxation, 128 runs (166 atoms): 123 to 1,197 s each on 16 vCPUs (AMD EPYC, Intel Xeon).", "HSE06 single point, 4 runs (166 atoms): 577 to 977 s each on 16 vCPUs (AMD EPYC, Intel Xeon)."]}